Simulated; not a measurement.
{"formula": "Bi5Ir2O12", "space_group": "C2/m", "property": "surface energy and work function", "of": {"face": "(1 0 0)", "termination": "2 Bi, with 2 O at 0.43 Å beneath it as cut"}, "method": {"name": "r²SCAN on a slab", "program": "dft", "known_error": "In our r²SCAN tests on four faces of Fe and Ni, work functions were 0.25 to 1.0 eV too low, and Fe's mean surface energy matched measurement; other magnets' are untested."}, "notes": ["The slab was started in the crystal's magnetic order, and no other was tried at the face.", "The surface stress is rough: in our test on one face of a metal, it went from 0.8 to 1.9 N/m with the mesh and the thickness.", "The cut breaks 17.7 Bi–O (2.35 to 2.38 Å) bonds per nm², for the two new faces together.", "The slab is bare and stoichiometric. A learned potential (PET-OMat) chose its cut and starting positions, from which r²SCAN relaxed it. A reconstruction may have been missed, and no other thickness was tried.", "The values leave out spin–orbit coupling.", "The remaining notes are on the crystal's structure and ground state.", "Without a U, r²SCAN can turn an insulating oxide or halide with moments into a metal.", "r²SCAN can give a metal moments that are too large, or that the real one lacks, and can choose the wrong order."], "caution": "Some of these results are doubtful; see the notes after them.", "structure": {"cell": {"a": 12.684, "b": 6.152, "c": 7.361, "beta": 106.81}, "sites": [["Bi", "2a", 0, 0, 0], ["Bi", "4i", 0.3014, 0, 0.1448], ["Bi", "4i", 0.3042, 0, 0.6654], ["Ir", "4h", 0, 0.2477, 0.5], ["O", "4i", 0.0021, 0, 0.3296], ["O", "4i", 0.4967, 0, 0.675], ["O", "8j", 0.1533, 0.2459, 0.0842], ["O", "8j", 0.1617, 0.2646, 0.5853]], "relaxed_in": "r²SCAN", "starting_structure": "a calculated one from the Alexandria database", "slab": {"atoms": 76, "thickness_A": 12.1, "surface_cell": {"a": 7.36, "b": 12.3, "gamma": 90.0}}}, "values": {"surface_energy_J_per_m2": 0.56, "work_function_eV": null, "tensile_surface_stress_averaged_over_directions_N_per_m": 0.3, "outer_atoms_move_out_from_slab_middle_A": {"Bi": {"least": -0.26, "greatest": -0.12}}}, "ground_state": {"method": "r²SCAN", "program": "dft", "energy_above_hull_meV_per_atom": 47, "magnetic_order": "antiferromagnetic"}, "notes_on_the_results": {"notes": ["The crystal has next to no gap, but the slab has one of 0.36 eV, and its Fermi level is taken at the middle of that. So its levels are unreliable, and aren't given as values.", "The remaining notes are on the crystal's structure and ground state.", "Spin–orbit coupling takes the ground state's density of states at the Fermi level from 0.24 to 0.31 per eV per atom.", "The moments vanish in a run with spin–orbit coupling, so the magnetic order that is given may exist only without it."]}, "run_times": {"this_property": ["The learned potential PET-OMat, first guess at the structure, which DFT may not use (38 atoms): 15 s on 4 vCPUs (AMD EPYC).", "The learned potential PET-OMat, screening and relaxations of candidate slabs, 4 runs: from 1.9 min (at most 96 atoms, 1 face) to 5.5 min (at most 96 atoms, 6 faces) on 16 vCPUs, summing to 15 min.", "r²SCAN relaxation in a fixed cell, 3 runs (spin-polarised, cell with vacuum): from 4.0 min (76 atoms, 15 k-points, 8 steps) to 11 min (76 atoms, 24 k-points, 6 steps) on 16 vCPUs (AMD EPYC), summing to 19 min.", "r²SCAN single point, 6 runs (spin-polarised): from 3.0 min (38 atoms, 380 k-points) to 9.8 min (76 atoms, 40 k-points, cell with vacuum) on 16 vCPUs (AMD EPYC), summing to 31 min.", "r²SCAN single point with band energies (76 atoms, 40 k-points, bands at 17 k-points, spin-polarised, cell with vacuum): 5.3 min on 16 vCPUs (AMD EPYC).", "Together these used 19 vCPU-hours.", "These runs were for 3 cuts of its faces together."]}}